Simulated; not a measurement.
{"material": "LaRh₂ on GaN(0001)", "family": "contacts to nitride semiconductors", "design": {"semiconductor": "GaN", "face": "(0001)", "contact": "LaRh2"}, "name": "LaRh₂ on GaN(0001)", "semiconductor": "GaN", "semiconductor_face": "(0001)", "contact": "LaRh2", "contact_structure": "relaxed from COD 1539384", "contact_space_group": "Fd-3m", "spin": "none, so any magnetic order is left out", "terminating_element": null, "segregated_element": null, "method": "Periodic cells of alternating semiconductor and contact, each with two interfaces and its own orientation of the contact, which takes the strain. The learned potential PET-MAD chose each cell's endings and arrangement. Our DFT code then relaxed all but the semiconductor's middle in r²SCAN (PAW, 480 eV). A barrier joins r²SCAN's Fermi level to the bulk's HSE06 band edges through the electrostatic potential in that middle, with spin–orbit coupling in the valence edge. It is the named face's, and the interface energy is the mean of that face's and the opposite one's. The interface energy is against the bulk semiconductor and the strained contact, whose strain energy is the learned potential's, at the chemical potentials given, which are in the middle of any range that is left free, and against the pure element for any added atoms. That with no reservoir has each cell at the potentials that favour it least, of those that the two crystals allow. A relaxation has settled once its forces are under 0.12 eV/Å and the next step promises under 0.03 eV, or once they are under 0.35 eV/Å and two steps have gained under 0.03 eV.", "check_against_measurements": {"summary": "This method failed its comparison with measurements on such contacts. Against published electron barriers of 13 contacts on GaN and AlN, it was 1.16 eV off (root mean square), though studies of n-type and p-type layers differ by more than that among themselves. Within one study, the difference between two contacts was 1.00 eV off, which is worse than the 0.42 eV of predicting none. AlGaN₂, BN, most compounds and interface energies are unchecked. That comparison came before the search was made to favour stoichiometric faces, and a rerun of most of its cases was still worse than predicting none. The calculated gaps of GaN and AlN are 3.15 and 5.61 eV, against a measured 3.43 (Liu et al., MRS Proceedings) and 6.02 (Physical Review B 82, 075208, 2010). So these values are this method's, and aren't known to be a real contact's.", "properties": {}}, "notes": ["with one cell, the barrier is that of the arrangement found, and another search could give a different one", "on this polar face the barrier is rough, as the potential's slope in the semiconductor's middle is followed in a straight line to the face", "every interface is clean and at 0 K; the search lets the outer 3 to 4 Å of each crystal mix, which for a reactive metal can take up most or all of the contact, as that may be only 11 Å thick", "the search is short and can miss the lowest arrangement, and the barriers have no image lowering or band bending", "the k-mesh is shifted to leave out the zone's centre, so states at a band's very edge aren't sampled; a negative barrier means that the Fermi level lies in the band, and its size is rough", "VASP supplied the band edges' small steps from the k-mesh to the true extrema, and the spin–orbit shift", "in choosing the cells, any more or less N than a stoichiometric face has was priced at whichever end of the semiconductor's range of chemical potentials favours it least", "the search could add or remove outer atoms, so the element that meets the contact needn't be the one that usually ends this face"], "electron_barrier_eV": 1.34, "hole_barrier_eV": 1.82, "hse06_band_gap_eV": 3.15, "interface_energy_J_per_m2": 0.83, "interface_energy_with_no_reservoir_J_per_m2": 1.33, "values_are": "means over the cells", "cells_without_a_result": 0, "barrier_standard_error_eV": 0.27, "barrier_standard_error_is": "from the 0.27 eV by which such a contact's cells usually scatter", "chemical_potentials_against_the_elements_eV": {"Ga": -0.65, "N": -0.65, "La": -1.1, "Rh": -0.55}, "cells": [{"contact_face": "(111)", "contact_strains_percent": [2.1, 2.1], "area_angstrom2": 26.4, "formula": "Ga26La7N26Rh11", "electron_barrier_eV": 1.34, "hole_barrier_eV": 1.82, "interface_energy_J_per_m2": 0.83, "rough_electron_barrier_at_the_opposite_face_eV": 0.76, "k_mesh": [6, 6, 1], "largest_force_eV_per_angstrom": 0.055, "relaxation_settled": true, "thickest_mixed_layer_angstrom": 0.0, "contact_atoms": 18, "contact_atoms_over_3.6_angstrom_from_the_semiconductors": 12, "structure_from_the_learned_potential": {"lattice_angstrom": [[0.0, 5.523, 0.0], [-4.783, -2.761, 0.0], [-1.473, 1.014, 36.322]], "species": ["Rh", "Rh", "Rh", "La", "La", "N", "N", "N", "Ga", "Ga", "Ga", "N", "N", "N", "Ga", "Ga", "Ga", "N", "N", "N", "Ga", "Ga", "Ga", "N", "N", "N", "Ga", "Ga", "Ga", "N", "N", "N", "Ga", "Ga", "Ga", "N", "N", "N", "Ga", "Ga", "Ga", "N", "N", "N", "Ga", "Ga", "Ga", "N", "N", "Ga", "Ga", "Ga", "N", "N", "N", "La", "Ga", "Ga", "Rh", "Rh", "Rh", "La", "Rh", "La", "Rh", "Rh", "Rh", "La", "Rh", "La"], "cartesian_positions_angstrom": [[-1.532, 3.666, -14.722], [-4.031, 2.282, -14.72], [-3.98, -0.381, -14.721], [-1.59, 0.922, -12.938], [-3.185, -1.841, -12.495], [-1.618, 2.733, -10.765], [-3.146, -0.008, -10.766], [-0.008, 0.039, -10.766], [-3.212, 1.803, -10.033], [-1.543, 4.6, -10.033], [-0.016, 1.886, -10.033], [-3.192, 1.838, -8.103], [0.003, 1.849, -8.103], [-1.585, 4.599, -8.103], [-1.595, 2.761, -7.452], [-4.78, -2.756, -7.452], [-3.182, -0.001, -7.452], [-3.186, -0.0, -5.513], [0.001, 0.002, -5.513], [-1.594, 2.761, -5.513], [0.002, 1.842, -4.863], [-1.592, -0.92, -4.863], [-3.187, 1.841, -4.863], [0.0, 1.841, -2.917], [-1.594, -0.92, -2.917], [-3.188, 1.841, -2.917], [-3.188, 0.0, -2.277], [0.0, 0.0, -2.277], [-1.594, 2.761, -2.277], [-3.188, 0.0, -0.32], [0.0, 0.0, -0.32], [-1.594, 2.761, -0.32], [0.0, 1.841, 0.32], [-1.594, -0.92, 0.32], [-3.188, 1.841, 0.32], [0.0, 1.841, 2.277], [-1.594, -0.92, 2.277], [-3.188, 1.841, 2.277], [-3.188, 0.0, 2.917], [0.0, 0.0, 2.917], [-1.594, 2.761, 2.917], [-3.198, -0.004, 4.88], [-0.002, 0.006, 4.88], [-1.586, 2.756, 4.866], [-0.007, 1.843, 5.536], [-1.598, -0.929, 5.49], [-3.181, 1.846, 5.489], [-3.17, 1.856, 7.43], [-1.601, -0.946, 7.432], [-1.621, 2.775, 8.178], [-4.788, 2.71, 8.074], [-3.152, 0.029, 8.076], [-0.009, 1.843, 7.549], [-4.803, 2.488, 9.981], [-2.983, 0.131, 9.985], [-4.827, -0.92, 11.043], [-1.632, -0.974, 10.785], [-3.179, 1.869, 10.795], [-2.361, 3.151, 12.81], [-4.793, 1.81, 13.06], [-2.369, 0.394, 13.063], [-4.694, -0.873, 14.486], [-3.084, 1.938, 15.115], [-1.495, -0.845, 15.643], [-1.468, 1.943, 17.282], [-3.864, 0.561, 17.301], [-3.866, -2.192, 17.287], [-1.469, -0.798, 18.929], [-4.657, -0.807, 19.484], [-3.063, 1.961, 19.973]]}, "structure_relaxed_in_r2scan": {"lattice_angstrom": [[0.0, 5.523, 0.0], [-4.783, -2.761, 0.0], [-1.444, 1.053, 36.336]], "species": ["Rh", "Rh", "Rh", "La", "La", "N", "N", "N", "Ga", "Ga", "Ga", "N", "N", "N", "Ga", "Ga", "Ga", "N", "N", "N", "Ga", "Ga", "Ga", "N", "N", "N", "Ga", "Ga", "Ga", "N", "N", "N", "Ga", "Ga", "Ga", "N", "N", "N", "Ga", "Ga", "Ga", "N", "N", "N", "Ga", "Ga", "Ga", "N", "N", "Ga", "Ga", "Ga", "N", "N", "N", "La", "Ga", "Ga", "Rh", "Rh", "Rh", "La", "Rh", "La", "Rh", "Rh", "Rh", "La", "Rh", "La"], "cartesian_positions_angstrom": [[-1.539, 3.625, -14.741], [-4.063, 2.289, -14.737], [-3.955, -0.382, -14.743], [-1.589, 0.922, -13.075], [-3.184, -1.836, -12.514], [-1.623, 2.736, -10.753], [-3.151, -0.012, -10.753], [-0.007, 0.038, -10.755], [-3.212, 1.801, -10.046], [-1.546, 4.602, -10.045], [-0.022, 1.882, -10.046], [-3.194, 1.838, -8.097], [0.0, 1.848, -8.097], [-1.587, 4.599, -8.096], [-1.598, 2.76, -7.459], [-4.781, -2.757, -7.459], [-3.185, -0.002, -7.46], [-3.187, -0.0, -5.509], [0.0, 0.002, -5.509], [-1.595, 2.761, -5.509], [0.0, 1.842, -4.868], [-1.593, -0.92, -4.868], [-3.189, 1.841, -4.868], [0.0, 1.841, -2.917], [-1.594, -0.92, -2.917], [-3.188, 1.841, -2.917], [-3.188, 0.0, -2.277], [0.0, 0.0, -2.277], [-1.594, 2.761, -2.277], [-3.188, 0.0, -0.32], [0.0, 0.0, -0.32], [-1.594, 2.761, -0.32], [0.0, 1.841, 0.32], [-1.594, -0.92, 0.32], [-3.188, 1.841, 0.32], [0.0, 1.841, 2.277], [-1.594, -0.92, 2.277], [-3.188, 1.841, 2.277], [-3.188, 0.0, 2.917], [0.0, 0.0, 2.917], [-1.594, 2.761, 2.917], [-3.198, -0.003, 4.87], [-0.002, 0.008, 4.871], [-1.588, 2.758, 4.861], [-0.007, 1.844, 5.539], [-1.598, -0.927, 5.495], [-3.184, 1.845, 5.496], [-3.18, 1.85, 7.43], [-1.603, -0.932, 7.428], [-1.625, 2.781, 8.165], [-4.79, 2.716, 8.086], [-3.156, 0.026, 8.094], [-0.006, 1.842, 7.527], [-4.784, 2.497, 9.986], [-2.98, 0.102, 10.0], [-4.769, -0.968, 11.136], [-1.602, -0.989, 10.81], [-3.175, 1.835, 10.82], [-2.337, 3.115, 12.804], [-4.749, 1.756, 13.049], [-2.333, 0.355, 13.077], [-4.677, -0.882, 14.533], [-3.062, 1.936, 15.117], [-1.472, -0.836, 15.664], [-1.447, 1.948, 17.28], [-3.851, 0.566, 17.288], [-3.85, -2.18, 17.274], [-1.442, -0.791, 18.927], [-4.629, -0.791, 19.451], [-3.032, 1.98, 19.903]]}}], "notes_on_the_results": {"notes": ["the search could add or remove atoms at the chemical potentials given, as if from a reservoir, and the interface energy includes what that gained; had the two crystals been their only source, with pure elements left over, the same cells would give 1.33 J/m², or less if those elements reacted in turn"]}, "run_times": ["structure search with the learned potential PET-MAD (70 atoms): 547 s on 16 vCPUs (AMD EPYC).", "r²SCAN relaxation in our DFT code (70 atoms): 129 s on 16 vCPUs (AMD EPYC).", "r²SCAN single point in our DFT code (70 atoms): 181 s on 16 vCPUs (AMD EPYC)."]}